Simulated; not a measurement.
{"formula": "Sr2CuGaO3S", "space_group": "P4/nmm", "property": "infrared spectrum", "method": {"name": "r²SCAN, from the harmonic vibrations at Γ and the Born charges", "program": "dft", "known_error": "In our tests of r²SCAN on 200 measured infrared and Raman lines of 41 crystals, half of the frequencies were within 1.6% and nine in ten within 7%, soft ones worst, but no intensity was compared with a measurement."}, "notes": ["By symmetry, the optical modes are 6A1g + 2B1g + 8Eg, seen in Raman spectra alone; 6A2u + 7Eu, seen in infrared spectra alone; and B2u, seen in neither.", "The lines are at their harmonic, transverse frequencies. Stability away from Γ wasn't calculated. Intensities are areas, averaged over directions and for a mole of the formula as it's written. A relative one has the largest as 100, and is null where symmetry forbids the line. Brackets give the direction of the field that is absorbed. Only the main shares of the kinetic energy are given. A line with no motion named may still stretch bonds.", "The remaining notes are on the crystal's structure and ground state.", "r²SCAN puts Cu's and Ag's filled d levels too high, so such a compound's gap is typically 0.8 to 1.5 eV too narrow, and can close."], "structure": {"origin_choice": 2, "cell": {"a": 3.858, "c": 15.749}, "sites": [["Sr", "2c", 0.25, 0.25, 0.1843], ["Sr", "2c", 0.25, 0.25, 0.4133], ["Cu", "2a", 0.75, 0.25, 0], ["Ga", "2c", 0.25, 0.25, 0.6884], ["O", "2c", 0.25, 0.25, 0.5693], ["O", "4f", 0.75, 0.25, 0.2884], ["S", "2c", 0.25, 0.25, 0.9099]], "relaxed_in": "r²SCAN", "starting_structure": "a calculated one from the Materials Project"}, "values": {"infrared_active_lines": 13, "strongest_line_cm-1": 313, "its_intensity_km_per_mol": 1302, "total_intensity_km_per_mol": 4659, "highest_polar_longitudinal_frequency_cm-1": 687, "lines": [{"frequency_cm-1": 59, "symmetry": "Eu (⊥ c)", "relative_intensity": 0, "raman_active": false, "kinetic_energy": "Cu 68%, Sr 18%"}, {"frequency_cm-1": 60, "symmetry": "Eg", "relative_intensity": null, "raman_active": true, "kinetic_energy": "Sr 54%, Ga 23%"}, {"frequency_cm-1": 89, "symmetry": "A2u (∥ c)", "relative_intensity": 1, "raman_active": false, "kinetic_energy": "Cu 56%, Sr 20%"}, {"frequency_cm-1": 92, "symmetry": "Eg", "relative_intensity": null, "raman_active": true, "kinetic_energy": "Cu 74%"}, {"frequency_cm-1": 97, "symmetry": "B1g", "relative_intensity": null, "raman_active": true, "kinetic_energy": "Cu 100%"}, {"frequency_cm-1": 106, "symmetry": "Eu (⊥ c)", "relative_intensity": 5, "raman_active": false, "kinetic_energy": "Sr 83%"}, {"frequency_cm-1": 115, "symmetry": "A1g", "relative_intensity": null, "raman_active": true, "kinetic_energy": "Sr 54%, Ga 28%, O 17%"}, {"frequency_cm-1": 117, "symmetry": "Eg", "relative_intensity": null, "raman_active": true, "kinetic_energy": "Sr 91%"}, {"frequency_cm-1": 164, "symmetry": "Eu (⊥ c)", "relative_intensity": 10, "raman_active": false, "kinetic_energy": "Ga 31%, Sr 28%, O 25%"}, {"frequency_cm-1": 169, "symmetry": "Eg", "relative_intensity": null, "raman_active": true, "kinetic_energy": "Ga 40%, Sr 37%, O 22%"}, {"frequency_cm-1": 170, "symmetry": "A2u (∥ c)", "relative_intensity": 12, "raman_active": false, "kinetic_energy": "Sr 45%, S 25%, Cu 21%"}, {"frequency_cm-1": 182, "symmetry": "Eu (⊥ c)", "relative_intensity": 43, "raman_active": false, "kinetic_energy": "S 69%, Sr 22%"}, {"frequency_cm-1": 188, "symmetry": "A1g", "relative_intensity": null, "raman_active": true, "kinetic_energy": "Sr 64%, Ga 33%"}, {"frequency_cm-1": 192, "symmetry": "A2u (∥ c)", "relative_intensity": 17, "raman_active": false, "kinetic_energy": "Sr 60%, Ga 26%"}, {"frequency_cm-1": 206, "symmetry": "A1g", "relative_intensity": null, "raman_active": true, "kinetic_energy": "Sr 72%, Ga 20%"}, {"frequency_cm-1": 225, "symmetry": "A2u (∥ c)", "relative_intensity": 2, "raman_active": false, "kinetic_energy": "S 46%, Sr 28%, Ga 20%"}, {"frequency_cm-1": 230, "symmetry": "Eu (⊥ c)", "relative_intensity": 33, "raman_active": false, "kinetic_energy": "O 74%, Ga 24%"}, {"frequency_cm-1": 242, "symmetry": "Eg", "relative_intensity": null, "raman_active": true, "kinetic_energy": "S 84%"}, {"frequency_cm-1": 252, "symmetry": "Eg", "relative_intensity": null, "raman_active": true, "kinetic_energy": "O 81%, Ga 17%"}, {"frequency_cm-1": 260, "symmetry": "B1g", "relative_intensity": null, "raman_active": true, "kinetic_energy": "O 100%"}, {"frequency_cm-1": 260, "symmetry": "B2u", "relative_intensity": null, "raman_active": false, "kinetic_energy": "O 100%"}, {"frequency_cm-1": 287, "symmetry": "A1g", "relative_intensity": null, "raman_active": true, "kinetic_energy": "S 94%"}, {"frequency_cm-1": 313, "symmetry": "Eu (⊥ c)", "relative_intensity": 100, "raman_active": false, "kinetic_energy": "O 84%"}, {"frequency_cm-1": 313, "symmetry": "Eg", "relative_intensity": null, "raman_active": true, "kinetic_energy": "O 85%"}, {"frequency_cm-1": 401, "symmetry": "A2u (∥ c)", "relative_intensity": 55, "raman_active": false, "kinetic_energy": "O 75%, Ga 20%"}, {"frequency_cm-1": 474, "symmetry": "A1g", "relative_intensity": null, "raman_active": true, "kinetic_energy": "O 88%"}, {"frequency_cm-1": 562, "symmetry": "Eu (⊥ c)", "relative_intensity": 38, "raman_active": false, "kinetic_energy": "O 96%", "motion": "stretches Ga–O"}, {"frequency_cm-1": 562, "symmetry": "Eg", "relative_intensity": null, "raman_active": true, "kinetic_energy": "O 96%", "motion": "stretches Ga–O"}, {"frequency_cm-1": 633, "symmetry": "A2u (∥ c)", "relative_intensity": 40, "raman_active": false, "kinetic_energy": "O 92%", "motion": "stretches Ga–O"}, {"frequency_cm-1": 641, "symmetry": "A1g", "relative_intensity": null, "raman_active": true, "kinetic_energy": "O 88%", "motion": "stretches Ga–O"}]}, "ground_state": {"method": "r²SCAN", "program": "dft", "energy_above_hull_meV_per_atom": 15, "magnetic_order": "none"}, "notes_on_the_results": {"notes": ["The Born charges, as means over directions and each element's atoms, are 2.58 for Sr, 0.73 for Cu, 3.30 for Ga, −2.43 for O and −1.90 for S."]}, "run_times": {"this_property": ["r²SCAN DFPT Γ-point phonons, permittivity and Born charges with their ground state (16 atoms, 98 k-points, 98-point k-mesh for the density and further k-points of its own for the field's response): 64 s on 16 vCPUs (AMD EPYC)."]}}